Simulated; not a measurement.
{"fragment": "Al(Me-amd)(CH3)", "formula": "AlC5H12N2", "abbreviations": {"Me-amd": "N,N'-dimethylacetamidinate, C4H9N2"}, "face": "Ru(0001)", "about": "Part of a network of reactions for the thermal atomic layer deposition of Ru on itself. The slab was cut from the crystal at rev-vdW-DF2's lattice (a = 2.711, c = 4.276 Å), and is 6.4 Å thick, with its lowest 50% of atoms held. In rev-vdW-DF2's tests of this slab with Cl, CO and an adatom, a finer k-mesh than the energies' moved an energy of adsorption by up to 0.01 eV (0.5%), a wider cell (where the site was the same) by 0.01 eV (0.6%), and more held layers by 0.07 eV (3.3%), where the percentages are of those energies' mean size.", "method": "Plane-wave PAW DFT. rev-vdW-DF2 made the structures and vibrations, from starts that learned potentials proposed, and r²SCAN+rVV10, optB88-vdW and RPBE are single points on those structures. optB88-vdW is close kin to rev-vdW-DF2, so their agreement shows little, and RPBE has no dispersion, so it binds large fragments too weakly. A star marks what is adsorbed. Each fragment is alone in its cell on a clean face, where a film that grows is crowded and rough. Energies are electronic, with no zero-point energy unless they say so. The slab is Ru64, with its lowest 32 atoms held, in a cell of 1.02 nm² by 25 Å, with a dipole correction. Its k-mesh is 2×2 shifted for structures and 3×3 shifted for energies, which are extrapolated from a Gaussian smearing of 0.2 eV. Each energy had a search for lower electronic states. rev-vdW-DF2's also tested for a magnet, and the other methods have spin only where it found one. Free molecules and solids were relaxed in rev-vdW-DF2 too, in cells and meshes of their own, and each method has one cutoff for them and the slab. Atoms count as bonded within 1.22 times the sum of their covalent radii plus 0.1 Å, and hollows of different stacking aren't told apart. Wavenumbers are with the slab held still, so by the reduced mass the stretch of a bond to one of its atoms is too low, by up to about half where that atom is much the lighter.", "search": "The learned potential PET-MAD relaxed 112 starts, which were made by docking it at random sites. It then tried 96 changes to the lowest. Another learned potential relaxed 144 more starts. DFT relaxed 5 of the proposed structures.", "known_errors": ["Against 9 binding energies of H, O and small molecules on Ru, Rh and Ir, derived from measurements, the mean absolute error was 0.33 eV (29% of the mean size) in rev-vdW-DF2, 0.49 (43%) in r²SCAN+rVV10, 0.33 (29%) in optB88-vdW and 0.29 (25%) in RPBE. In rev-vdW-DF2, all of them were too strong. RPBE's error is mostly that of NH₃ and two alkanes, which it binds too weakly or not at all. In rev-vdW-DF2, 7 differences between them of over 0.2 eV (0.61 on average) were 25% off, and 100% had the right sign. So rev-vdW-DF2 missed our pass mark (0.2 eV and 25%, with differences under 50% off and 85% right in sign). Trends between faces are barely tested. No measured case had a halogen, a precursor or a large ligand, or was on Mo or a compound.", "In all 26 whole reactions that were checked against tabulated enthalpies (of metal halides, carbonyls and RuO₄), all four methods put the way from the gaseous precursor to the film too far uphill, by a mean 1.6 to 1.9 eV a molecule (47% to 57% of the mean size). Their spread doesn't show this error, and how it's shared among the steps is unknown.", "A random 75 early fragments were searched again, about three times as hard and from another seed. In rev-vdW-DF2 that found a state over 0.1 eV lower (3% of a mean formation energy) in 6 of them, by at most 0.8 eV. The larger ones among them had had about 50 to 65 starts on PET-MAD, where later ones have 112."], "first_starts_that_became_something_else_on_PET-MAD": {"Al(Me-amd)* + CH3*": 2}, "formation_energy_eV": {"reaction": "Al(solid) + 5 CH4(g) + 2 NH3(g) → Al(Me-amd)(CH3)* + 7 H2(g)", "rev-vdW-DF2": 1.39, "r²SCAN+rVV10": 1.71, "optB88-vdW": 1.19, "RPBE": 4.43, "range": "3.24 eV, 149% of their mean size (0.52 eV without RPBE)", "signs": "agree"}, "in_rev-vdW-DF2": {"bonded": "Al to 3 Ru; N to 1 Ru (×2); C to 1 Ru", "bonds_to_the_slab_Å": {"Al1–Ru(s)": [2.56, 2.87, 2.87], "N10–Ru(s)": [2.13], "C11–Ru(s)": [2.21], "N16–Ru(s)": [2.13]}, "own_bonds_Å": {"Al1–C2": 1.97, "Al1–N10": 1.96, "C6–N10": 1.46, "Al1–C11": 2.54, "N10–C11": 1.48, "C11–C12": 1.52, "Al1–N16": 1.96, "C11–N16": 1.48, "N16–C17": 1.46}, "bader_charge_e": 0.24, "bader_charges_e": {"Al1": 2.19, "C2": -0.7, "C6": 0.33, "N10": -1.22, "C11": 0.42, "C12": 0.02, "N16": -1.22, "C17": 0.33}, "work_function_eV": {"clean": 5.3, "with_it": 4.32}, "d_band_centre_of_the_bonded_atoms_when_clean_eV": -1.46, "largest_move_of_a_slab_atom_Å": 0.1, "wavenumbers_cm-1": "50 80 84 92 99 109 160 185 191 226 274 284 297 309 329 343 347 395 440 525 543 599 632 637 655 715 796 998 1022 1059 1080 1083 1116 1140 1144 1156 1180 1340 1383 1388 1391 1400 1403 1404 1411 1423 1433 1440 2790 2793 2880 2922 2922 2924 2980 2982 3004 3006 3012 3039", "poses_and_their_eV_above_it_on_the_structures_mesh": [["Al to 3 Ru; N to 1 Ru (×2); C to 1 Ru", 0.0], ["Al to 3 Ru; N to 1 Ru; C to 1 Ru; N to 2 Ru", 0.09], ["Al to 3 Ru; N to 1 Ru (×2)", 0.18], ["Al to 3 Ru; N to 2 Ru; C to 1 Ru; N to 1 Ru", 0.18]], "structure_Å": "Al1 0.00 0.00 2.25; C2 -0.85 -0.49 3.95; H3 -0.95 -1.59 4.03; H4 -0.27 -0.13 4.81; H5 -1.87 -0.07 4.01; C6 0.53 3.00 2.86; H7 -0.53 3.26 2.75; H8 0.76 2.87 3.94; H9 1.13 3.86 2.49; N10 0.81 1.78 2.11; C11 2.19 1.27 2.09; C12 3.11 1.80 3.18; H13 2.71 1.57 4.18; H14 4.11 1.36 3.09; H15 3.22 2.89 3.09; N16 1.95 -0.19 2.11; C17 2.87 -1.03 2.87; H18 2.86 -0.77 3.94; H19 2.56 -2.08 2.75; H20 3.91 -0.95 2.49; Ru(s) -1.08 -0.63 0.01; Ru(s) 0.34 1.79 0.04; Ru(s) 1.72 -0.60 0.04; Ru(s) 3.02 1.74 0.10"}, "run_times": ["a search for a fragment's poses with the learned potential PET-MAD (84 atoms): 540 s on 16 vCPUs (Intel Xeon).", "relaxations with a learned potential, and not DFT (84 atoms): 29 s on one shared H100.", "rev-vdW-DF2 relaxation of a slab, 6 runs (64 to 84 atoms): 29 to 517 s each on 16 vCPUs (AMD EPYC, Intel Xeon).", "rev-vdW-DF2 single point on a slab, with a search for lower electronic states, 4 runs (64 to 84 atoms): 18 to 337 s each on 16 vCPUs (AMD EPYC).", "r²SCAN+rVV10 single point on a slab, with a search for lower electronic states, 2 runs (64 to 84 atoms): 115 to 504 s each on 16 vCPUs (AMD EPYC, Intel Xeon).", "optB88-vdW single point on a slab, with a search for lower electronic states, 2 runs (64 to 84 atoms): 35 to 110 s each on 16 vCPUs (AMD EPYC, Intel Xeon).", "RPBE single point on a slab, with a search for lower electronic states, 2 runs (64 to 84 atoms): 31 to 94 s each on 16 vCPUs (AMD EPYC, Intel Xeon).", "rev-vdW-DF2 force constants of an adsorbate by finite differences in the DFT code, 4 runs (84 atoms): 403 to 1,161 s each on 16 vCPUs (AMD EPYC, Intel Xeon)."]}